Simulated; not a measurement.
{"formula": "CsAcPo2", "space_group": "R-3m", "property": "orbital make-up of the electronic states", "method": {"name": "r²SCAN+rVV10, with Löwdin's projections of the states", "program": "our DFT code", "known_error": "In our tests on 61 crystals, our DFT code and VASP agreed within 0.05 eV on a centre and 1 point on a share nine times in ten, but another choice of orbitals often changes a share by 10 to 60% of itself, and typically moves a centre by 0.1 eV, or by 0.3 for an early metal's d and 0.7 for a metal's p."}, "notes": ["Our DFT code projects the states on free atoms' orbitals, made orthogonal by Löwdin's method, and our own script averages over energy, so counts and shares are approximate.", "A shell's centre is the mean energy of the middle 80% of its filled states, over all its element's atoms, and its marks are the means around their 10% and 90% points. Its count includes its share of the bonds, so a formally empty shell has one too.", "Energies are from the valence-band top, and states are counted down to −12 eV, or −17 for Cs 5p, Ac 6d and Po 6p. A shell may have gaps between its marks, so its centre is a mean and needn't be a level. Weight in a distant band can pull a mark far out, and the centre too.", "The shares of the highest filled and the lowest empty state are means over any states that are degenerate with them. Those within 0.3 eV can differ, since a flatter band nearby can outweigh that state.", "The rest of the states lies in shells that aren't named, such as most elements' outer s, or in no orbital, as between the atoms. Most metals' empty p shells aren't projected on, so their neighbours' counts and shares take in part of that weight.", "The empty d shell of Cs isn't projected on, so the other atoms' shares take in part of that weight.", "The d shell of Ac is wide enough to take in part of the neighbours' states, so its weight in the filled states can be too high.", "The f shell of Ac is empty in the free atom, so its count is mixed in from other states, and its weight in the filled states depends much on the projection.", "These states are calculated without spin–orbit coupling, which would split Cs 5p and Po 6p.", "The remaining notes are on the crystal's structure and ground state.", "Nearly all the compounds of Po from which the hull is built are copies of like elements' compounds, so a missing competing phase is likelier than usual.", "Without spin–orbit coupling, the gap in r²SCAN+rVV10 of a compound of Pb, Bi or Po can be far wider than the real one, as it is in PbTe and Bi₂Te₃.", "With spin–orbit coupling a gap in r²SCAN+rVV10 is usually too narrow, so it needn't be nearer the real one than the gap without."], "structure": {"cell": {"a": 4.953, "c": 27.177}, "sites": [["Cs", "3a", 0, 0, 0], ["Ac", "3b", 0, 0, 0.5], ["Po", "6c", 0, 0, 0.236]], "relaxed_in": "r²SCAN+rVV10", "starting_structure": "a guess, made by putting other elements into another crystal's structure, with its cell estimated from like compounds, by learned potentials and a fit to DFT's volumes"}, "values": {"filled_shells": {"Cs 5p": {"electrons_per_atom": 6.0, "centre_eV": -8.4, "lower_mark_eV": -8.5, "upper_mark_eV": -8.3}, "Ac 6d": {"electrons_per_atom": 1.8, "centre_eV": -1.97, "lower_mark_eV": -9.8, "upper_mark_eV": -0.8}, "Ac 5f": {"electrons_per_atom": 0.4, "centre_eV": -1.78, "lower_mark_eV": -10.7, "upper_mark_eV": -0.3}, "Po 6p": {"electrons_per_atom": 4.7, "centre_eV": -1.07, "lower_mark_eV": -2.1, "upper_mark_eV": -0.4}}, "shares_within_0.3_eV_of_the_valence_band_top_percent": {"Po 6p": 87, "Ac 5f": 7, "Ac 6d": 3, "the rest": 3}, "shares_within_0.3_eV_of_the_conduction_band_bottom_percent": {"Ac 6d": 72, "Po 6p": 6, "Ac 5f": 2, "the rest": 20}, "shares_of_the_highest_filled_state_percent": {"Po 6p": 88, "Ac 5f": 10, "the rest": 1}, "shares_of_the_lowest_empty_state_percent": {"Ac 6d": 74, "Po 6p": 4, "the rest": 21}}, "ground_state": {"method": "r²SCAN+rVV10", "program": "our DFT code", "energy_above_hull_meV_per_atom": 0, "magnetic_order": "none"}, "repeats": [{"of": "the analysis of the shells", "report": ["Our own script projected VASP's r²SCAN+rVV10 states of our DFT code's structure on free atoms' orbitals, made orthogonal by Löwdin's method, so counts and shares are approximate.", "Filled states per atom, of the shells that this analysis covers, with their centre, and in brackets their mean energies around the 10% and the 90% mark: Cs 5p, 6.0 electrons at −8.40 eV (−8.52 to −8.30); Ac 6d, 1.8 electrons at −2.03 eV (−10.20 to −0.78); Ac 5f, 0.4 electrons at −1.79 eV (−10.90 to −0.28); Po 6p, 4.7 electrons at −1.07 eV (−2.05 to −0.38).", "Energies are from the valence-band top, and states are counted down to −12 eV, or −17 for Cs 5p, Ac 6d and Po 6p. A shell may have gaps between its marks, and a little weight in a distant band can pull either one far out. The d shell of Ac is wide enough to take in part of its neighbours' states, so its count can be too high. The f shell of Ac is empty in the free atom, so what is counted in it is mixed in from other states, and depends much on the projection.", "The highest energy at which Cs 5p holds most of the states is −8.25 eV, and the next band begins 5.75 eV above that."]}, {"of": "the analysis of the band edges", "report": ["Our own script projected VASP's r²SCAN+rVV10 states of our DFT code's structure on free atoms' orbitals, made orthogonal by Löwdin's method, so counts and shares are approximate.", "States within 0.3 eV of the valence-band top: 87% Po 6p, 7% Ac 5f, 3% Ac 6d and 3% in other orbitals. The highest filled state itself is 88% Po 6p and 11% Ac 5f. The f shell of Ac is empty in the free atom, so its share depends much on the projection.", "States within 0.3 eV of the conduction-band bottom: 73% Ac 6d, 6% Po 6p, 2% Ac 5f and 19% in other orbitals. The lowest empty state itself is 75% Ac 6d, 5% Po 6p and 20% in other orbitals.", "The analysis covers only Ac 6d, Ac 5f and Po 6p, so any other shell, such as the s of Cs and Ac, counts among the other orbitals, however large its part."]}], "notes_on_the_results": {"notes": ["The highest energy at which Cs 5p holds most of the states is −8.27 eV, and the next band begins 5.80 eV above that."]}, "run_times": {"this_property": ["Our DFT code, r²SCAN+rVV10 single point with density of states (4 atoms, 6×6×6 k-mesh, 13×13×13 k-mesh for the density of states): 22 s on 16 vCPUs (Intel Xeon)."]}}